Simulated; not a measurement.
{"formula": "Mg2NbPd3", "space_group": "P4/mmm", "property": "Bader charges", "method": {"name": "r²SCAN, with Bader's analysis of the density", "program": "our DFT code", "known_error": "In our tests on over 100 crystals, our DFT code's and VASP's mean charges of an element differed by 0.01 e in the median, and by about 0.3 e at most, in perchlorates, where our DFT code's match a calculation with all the electrons."}, "notes": ["Sites are numbered by element in the order of the structure's list, and are given only where an element's atoms differ by 0.05 e or more.", "A Bader charge is not an oxidation state: in a salt it's usually smaller, and in an alloy it also counts how the atoms share the space.", "Our own script averages the atoms' charges, and gives any maximum of the density on a bond between two like atoms of a non-metal or metalloid to those atoms.", "Electrons between the atoms, as in an electride, count as an atom's unless the density has a maximum there."], "values": {"mean_charges_e": {"Mg": 1.57, "Nb": 1.01, "Pd": -1.38}, "charges_of_unlike_sites_e": {"Pd1": -1.59, "Pd2": -1.28}, "mean_basin_volumes_Å3": {"Mg": 5.5, "Nb": 14.7, "Pd": 22.9}}, "structure": {"cell": {"a": 2.934, "c": 10.976}, "sites": [["Mg", "2g", 0, 0, 0.3386], ["Nb", "1a", 0, 0, 0], ["Pd", "1d", 0.5, 0.5, 0.5], ["Pd", "2h", 0.5, 0.5, 0.1756]], "relaxed_in": "r²SCAN", "starting_structure": "a calculated one from the Alexandria database"}, "ground_state": {"method": "r²SCAN", "program": "our DFT code", "energy_above_hull_meV_per_atom": 36, "magnetic_order": "none"}, "run_times": {"this_property": ["Our DFT code, r²SCAN single point with Bader charges (6 atoms, 864 k-points): 14 s on 4 vCPUs (AMD EPYC)."]}}